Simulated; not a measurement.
{"film": "amorphous In–Ga–Zn oxide (In:Ga:Zn = 2:3:1)", "defect": "one added H", "method": "Plane-wave PAW DFT in VASP 6.6.1, with the potentials In_d, Ga_d_GW, Zn, O and H, at 450 eV, in a periodic amorphous cell of about 72 metal atoms, made self-consistent at the one k-point (¼, ¼, ¼). Each run begins with a rough one in PBEsol, which in a charged cell gives a BRMIX warning, as it starts from neutral atoms. Every run is a single point at a structure that r²SCAN relaxed in our DFT code, in a cell that a learned potential had quenched. A defect's structure is a minimum from a search about one site. It needn't be the lowest there, nor its charge the stable one. The cell has one defect for about 100 O, and a uniform background cancels any charge. Its O are matched to the perfect film's by the least movement, which also names any vacant site, and a distance from the defect is from the nearest of that site and its H. r²SCAN and LAK are meta-GGAs, and HSE06 is a screened hybrid. A shift is a core electron's binding energy, as XPS sees it, less its element's mean in the perfect cell. An initial-state shift has no hole, and is that of the depth of r²SCAN's 1s level, for the metals too. A shift with the hole comes from the cost in total energy of taking an electron from one atom's O 1s, In 3d, Ga 2p or Zn 2p shell and out of the cell, while the valence electrons relax, without spin, and the atoms and the other core electrons are held. That cost less the 1s level's depth is set against its mean over eight O, or two atoms of that metal, drawn at random from the perfect cell, and the difference is added to the initial-state shift. A defect's cell is aligned with the perfect one on the levels of the half of the atoms that lie furthest from the defect. The atoms described are any hydroxyl's O, the nearest metal to any H on metal and, where electrons are trapped, the nearby metal or pair of metals whose spheres gain most s electrons in r²SCAN. Beside an H, those must also match the metals that hold the electrons in our DFT code. If that leaves no O or no metal, the most changed one is added, which is that within 4 Å whose 1s level the defect moves most, up or down. In, Ga and Zn count as bonded to O within 2.65, 2.35 and 2.5 Å, and to H within 2.45, 2.2 and 2.25, and H to O within 1.3.", "film's_making": "The film is modelled by 8 cubic, periodic and stoichiometric cells of 174 atoms, with no surface and no hydrogen of their own. A learned potential cooled each from a melt, at 10 K/ps from 1,900 to 700 K, at no pressure. r²SCAN relaxed the cells to zero pressure, though a cube keeps a shear stress of about 1 GPa, and aged them: it put a vacancy (neutral, and +2) or a proton at each O, or a hydride beside each metal atom, relaxed, undid that and relaxed again, and kept any form that was over 0.04 eV lower with no O–O or metal–metal bond. A wider search can still find lower ones. A sputtered or ALD film isn't made so, and its structure may differ.", "known_errors": "An initial-state shift can have the wrong sign beside a defect: in our first 450 or so defects, r²SCAN's hole added 0.4 to 1.0 eV at a hydroxyl, and took 0.3 to 1.0 eV from a metal with trapped electrons, 0.2 ± 0.1 from a hydride's metal and 0.1 ± 0.2 from an O beside a vacancy. Beside a charged defect that was alone, with no free carriers, the shifts would be roughly 0.2 eV higher for each positive charge and lower for each negative one, which can be 100% of them, and that isn't added. The few drawn atoms leave the zero of the shifts with a hole unsure by about 0.04 eV, or 8% of a shift of 0.5 eV. In five defects' cells, a cutoff of 600 eV or four k-points moved r²SCAN's shifts by at most 0.01 eV, or 2% of their mean size. Between gases, such shifts were within about 5% of those of PySCF with all electrons, though each metal had only two or three gases. No larger cell was tried, and no second code has repeated a film.", "lab_check": "Against hydroxyls' measured O 1s shifts in eight crystalline hydroxides and oxyhydroxides, r²SCAN's were 14% (0.16 eV) off on average, mostly too small, which passes our bar of 25%. LAK's and HSE06's were 12% off. In amorphous InGaZnO₄, ZnGa₂O₄ and ZnAl₂O₄, seven separations of O 1s from a metal's line, less the same in that metal's own oxide, were 92% (0.23 eV) off in r²SCAN, which misses that bar, though the sources themselves scatter by 0.1 to 0.3 eV. The shifts of metal–metal bonds in GaSe and InSe had the right sign and were 33% too small, but are too few for a test. No shift at a vacancy or a hydride was checked.", "series": "XPS shifts: added H atoms in amorphous In–Ga–Zn oxide (In:Ga:Zn = 2:3:1)", "cell": {"name": "cell 3, site 127", "atoms_with_no_defect": "In24 Ga36 Zn12 O102", "side_Å": 12.95, "film's_density_g/cm³": 5.81}, "charge": "+1", "hydrogen_is": "a hydroxyl", "atoms_within_4_Å_of_the_defect_or_described_below,_by_their_numbers_in_this_cell,_xyz_in_Å": "H 174: 0.00 0.00 0.00; O 79: 0.86 -0.05 0.45; O 162: -1.38 1.20 -1.19; Ga 26: 0.76 1.38 1.81; Ga 58: 1.19 -1.90 1.04; O 163: 0.68 -0.41 -2.59; O 85: -0.71 0.57 2.64; O 145: -0.63 -2.45 1.30; O 104: 0.69 2.76 0.52; Ga 33: 2.07 0.61 -1.94; Ga 48: -1.01 0.25 -2.71; O 133: 1.75 -2.46 -0.67; O 171: 1.48 2.38 -1.89; In 21: -0.58 3.17 -1.13; In 10: -1.64 -1.31 2.73; O 90: -3.24 -0.86 1.16; O 144: 2.23 -1.27 2.63; O 172: 2.80 1.48 1.88; O 114: 3.57 -0.03 -1.08; O 164: -1.56 -3.19 -1.27; In 13: -3.40 1.77 -0.72", "about_this_form": ["A wider search in r²SCAN has since found a lower form at this site and charge."], "atoms": [{"line": "O 1s of atom 79", "is": "a hydroxyl's O", "neighbours_(and_how_many_O_each_metal_has)": "Ga at 1.97 Å (5 O), Ga at 1.97 Å (5 O); H at 0.974 Å", "from_the_defect_Å": 0.97, "in_the_perfect_film": "Ga at 1.85 Å (4 O), Ga at 1.95 Å (5 O), Ga at 1.96 Å (4 O)", "moved_from_there_Å": 0.26, "initial-state_shift_in_r²SCAN_eV": 0.78, "of_which_the_change_from_the_perfect_film_eV": 0.66, "shift_with_the_hole_eV": {"r²SCAN": 1.48, "LAK": 1.59, "HSE06": 1.48}}, {"line": "Ga 2p of atom 48", "is": "the most changed metal within 4 Å", "neighbours": "O at 1.82, 1.83, 1.85 and 1.93 Å; nearest metal In at 3.03 Å", "from_the_defect_Å": 2.91, "in_the_perfect_film": "O at 1.82, 1.82, 1.85 and 1.93 Å; nearest metal In at 3.03 Å", "moved_from_there_Å": 0.06, "initial-state_shift_in_r²SCAN_eV": 0.11, "of_which_the_change_from_the_perfect_film_eV": 0.19, "shift_with_the_hole_eV": {"r²SCAN": 0.14, "LAK": 0.13, "HSE06": 0.15}}], "other_atoms_within_4_Å": {"columns": "the atom (and its neighbours), its distance from the defect in Å, its initial-state shift in r²SCAN, and the change in that from the perfect film, in eV", "rows": ["O 162 (In2Ga) 2.18 0.12 0.33", "Ga 26 (5 O) 2.39 -0.06 0.14", "Ga 58 (5 O, was 4 O) 2.47 0.07 -0.18", "O 163 (InGa2) 2.71 0.11 0.21", "O 85 (In2Ga) 2.79 -0.59 -0.03", "O 145 (InGa2) 2.85 0.20 -0.18", "O 104 (In2Ga2) 2.89 0.08 0.05", "Ga 33 (4 O) 2.90 0.34 0.16", "O 133 (In2Ga) 3.10 -0.55 -0.21", "O 171 (In2Ga2) 3.38 0.59 0.29", "In 21 (6 O) 3.41 0.22 0.11", "In 10 (6 O) 3.44 -0.31 -0.03", "O 90 (InGa2) 3.55 0.16 0.10", "O 144 (InGa2, was In2Ga) 3.68 -0.02 0.48", "O 172 (InGa3) 3.68 0.37 0.07", "O 114 (InGa2) 3.73 -0.07 0.25", "O 164 (InGa2) 3.77 0.34 -0.06", "In 13 (4 O) 3.90 0.43 0.07"]}, "initial-state_shifts_in_r²SCAN_of_the_cell's_101_O_other_than_a_hydroxyl's": {"mean_change_from_the_perfect_film_of_the_12_within_4_Å_eV": 0.11, "greatest_eV": {"here": 0.87, "at_the_same_sites_in_the_perfect_film": 0.82}, "number_over_+0.8_eV": {"here": 2, "at_the_same_sites_in_the_perfect_film": 3}}, "rough_addition_to_the_shifts_beside_the_defect_if_it_were_alone,_with_no_background_or_free_carriers,_as_a_point_charge_in_the_film's_calculated_static_permittivity_eV": 0.2, "mean_seconds_for_one_hole_on_16_vCPUs,_with_the_last_two_starting_from_r²SCAN's_orbitals": {"the start in PBEsol": 268, "r²SCAN": 372, "LAK": 540, "HSE06": 3083}, "run_times": ["r²SCAN ground state, with core levels and field gradients, in VASP, 2 runs (174 to 175 atoms): 712 to 784 s each on 16 vCPUs (AMD EPYC, Intel Xeon).", "single points with a core hole in r²SCAN, then LAK, then HSE06, in VASP, 2 runs (175 atoms): 4,230 to 4,301 s each on 16 vCPUs (AMD EPYC, Intel Xeon).", "LAK ground state, with core levels and field gradients, in VASP (175 atoms): 765 s on 16 vCPUs (Intel Xeon).", "HSE06 ground state, with core levels and field gradients, in VASP (175 atoms): 2,745 s on 16 vCPUs (AMD EPYC)."]}